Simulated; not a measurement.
{"formula": "KGaGeS4", "space_group": "P2_1", "property": "orbital make-up of the electronic states", "method": {"name": "r²SCAN+rVV10, with Löwdin's projections of the states", "program": "our DFT code", "known_error": "In our tests on 61 crystals, our DFT code and VASP agreed within 0.05 eV on a centre and 1 point on a share nine times in ten, but another choice of orbitals often changes a share by 10 to 60% of itself, and typically moves a centre by 0.1 eV, or by 0.3 for an early metal's d and 0.7 for a metal's p."}, "notes": ["Our DFT code projects the states on free atoms' orbitals, made orthogonal by Löwdin's method, and our own script averages over energy, so counts and shares are approximate.", "A shell's centre is the mean energy of the middle 80% of its filled states, over all its element's atoms, and its marks are the means around their 10% and 90% points. Its count includes its share of the bonds, so a formally empty shell has one too.", "Energies are from the valence-band top, and states are counted down to −17 eV. A shell may have gaps between its marks, so its centre is a mean and needn't be a level. Weight in a distant band can pull a mark far out, and the centre too.", "The shares of the highest filled and the lowest empty state are means over any states that are degenerate with them. Those within 0.3 eV can differ, since a flatter band nearby can outweigh that state.", "The rest of the states lies in shells that aren't named, such as most elements' outer s, or in no orbital, as between the atoms. Most metals' empty p shells aren't projected on, so their neighbours' counts and shares take in part of that weight.", "The remaining notes are on the crystal's structure and ground state.", "The gap in r²SCAN+rVV10 is typically 20 to 30% too narrow, by our tests."], "values": {"filled_shells": {"K 3p": {"electrons_per_atom": 6.0, "centre_eV": -12.65, "lower_mark_eV": -12.8, "upper_mark_eV": -12.4}, "Ga 4s": {"electrons_per_atom": 0.9, "centre_eV": -7.15, "lower_mark_eV": -13.2, "upper_mark_eV": -4.1}, "Ga 4p": {"electrons_per_atom": 1.7, "centre_eV": null, "lower_mark_eV": null, "upper_mark_eV": -1.5}, "Ge 4s": {"electrons_per_atom": 1.2, "centre_eV": -9.66, "lower_mark_eV": -14.2, "upper_mark_eV": -6.1}, "Ge 4p": {"electrons_per_atom": 2.2, "centre_eV": null, "lower_mark_eV": null, "upper_mark_eV": -2.3}, "S 3p": {"electrons_per_atom": 4.7, "centre_eV": -1.91, "lower_mark_eV": -5.1, "upper_mark_eV": -0.4}}, "shares_within_0.3_eV_of_the_valence_band_top_percent": {"S 3p": 97, "the rest": 2}, "shares_within_0.3_eV_of_the_conduction_band_bottom_percent": {"S 3p": 44, "Ge 4s": 30, "Ga 4p": 4, "Ge 4p": 4, "Ga 4s": 2, "the rest": 15}, "shares_of_the_highest_filled_state_percent": {"S 3p": 98, "the rest": 2}, "shares_of_the_lowest_empty_state_percent": {"S 3p": 45, "Ge 4s": 32, "Ga 4p": 4, "Ge 4p": 3, "Ga 4s": 1, "the rest": 15}}, "structure": {"cell": {"a": 6.853, "b": 15.966, "c": 7.116, "beta": 111.89}, "sites": [["K", "2a", 0.0076, 0, 0.1745], ["K", "2a", 0.4709, 0.7909, 0.8149], ["Ga", "2a", 0.0993, 0.6713, 0.2852], ["Ga", "2a", 0.3463, 0.4813, 0.4809], ["Ge", "2a", 0.168, 0.3173, 0.5336], ["Ge", "2a", 0.4051, 0.12, 0.734], ["S", "2a", 0.0989, 0.3935, 0.2552], ["S", "2a", 0.1039, 0.8095, 0.3717], ["S", "2a", 0.2351, 0.5992, 0.573], ["S", "2a", 0.2291, 0.1344, 0.9355], ["S", "2a", 0.2709, 0.1954, 0.4476], ["S", "2a", 0.2748, 0.6602, 0.0705], ["S", "2a", 0.378, 0.9896, 0.6233], ["S", "2a", 0.4226, 0.392, 0.7569]], "relaxed_in": "r²SCAN+rVV10", "starting_structure": "a calculated one from the Materials Project"}, "ground_state": {"method": "r²SCAN+rVV10", "program": "our DFT code", "energy_above_hull_meV_per_atom": 0, "magnetic_order": "none"}, "notes_on_the_results": {"notes": ["Part of Ga 4p lies far down, among the s bands, which pull its lower mark down to −12.8 eV, and can pull its centre too, which comes out at −5.74 eV, so neither is given as a value.", "Part of Ge 4p lies far down, among the s bands, which pull its lower mark down to −12.5 eV, and can pull its centre too, which comes out at −5.97 eV, so neither is given as a value.", "The highest energy at which K 3p holds most of the states is −12.47 eV, with no empty range between that and the next filled states."]}, "run_times": {"this_property": ["Our DFT code, r²SCAN+rVV10 single point with density of states (28 atoms, 48 k-points, 324-point k-mesh for the density of states): 7.5 min on 16 vCPUs (Intel Xeon)."]}}